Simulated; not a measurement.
{"formula": "Ba2CaF6", "space_group": "Immm", "property": "point defect", "of": {"defect": "Ba on Ca's site"}, "method": {"name": "r²SCAN supercell at one k-point, searched from several starting structures in PBEsol, corrected for its size, and set against HSE06's band edges", "program": "VASP 6.6.1, with our DFT code for the band edges and the permittivity, and pydefect 0.10.1 for the correction"}, "notes": ["Charges from +2 to −4 were calculated, in a supercell of 72 atoms whose images lie 10.3 Å apart. There, at one mean-value k-point, away from Γ, VASP relaxed 25 defect structures with PBEsol, and then, with r²SCAN, the best at each charge that the defect held. A relaxation stops, often at its first step in the second functional, once it is predicted to gain under 4 meV more in the first or 8 meV in the second, and that gain is counted. One that runs out of steps may have up to 50 meV left. The size correction (after Kumagai and Oba) uses a static permittivity of 7.6 to 11.1 by axis.", "An electron that might trap itself beside it wasn't sought. Only the nearest neighbours are listed, so longer bonds may be left out.", "The remaining notes are on the crystal's structure and ground state.", "The gap of a halide in r²SCAN is typically 25 to 35% too narrow, by our tests."], "caution": "Some of these results are doubtful; see the notes after them.", "structure": {"cell": {"a": 4.219, "b": 5.993, "c": 12.493}, "sites": [["Ba", "4i", 0, 0, 0.3368], ["Ca", "2a", 0, 0, 0], ["F", "4h", 0, 0.278, 0.5], ["F", "8l", 0, 0.2347, 0.1536]], "relaxed_in": "r²SCAN", "starting_structure": "a calculated one from the Alexandria database"}, "values": {"stable_charges": null, "transition_levels": null, "formation_energy_with_fermi_level_at_valence_band_top_eV": null, "formation_energy_with_fermi_level_in_mid_gap_eV": null}, "ground_state": {"method": "r²SCAN", "program": "our DFT code", "energy_above_hull_meV_per_atom": 43, "magnetic_order": "none"}, "notes_on_the_results": {"notes": ["The band edges are HSE06's, by our DFT code, 8.7 eV apart. Aligned by the mean electrostatic potential, HSE06's valence-band top lies 1.02 eV below r²SCAN's, and its conduction-band bottom 0.39 eV above r²SCAN's, whose gap is 7.25 eV with the supercell's settings. Unless it is said below, a deep level stays put while those edges move, so its depth changes by that edge's shift.", "The defect's levels aren't settled, since at a charge of +1 a run didn't finish or didn't settle.", "The study goes on without counting those runs of the defect, so none of the numbers below is settled. As the Fermi level rises through the gap, the defect's charge goes from +1 to 0, then −1. (+1/0) lies 1.68 eV above the valence-band top and 6.97 eV below the conduction-band bottom: its hole traps itself on a pair of F that were 2.77 Å apart. That comes from the closed shell's own orbital, counted from the band edge, which avoids the self-interaction that spreads such a carrier. This level moves with that edge, so HSE06's shift is no part of its depth. This study doesn't try the perfect crystal, which may trap a hole as deeply by itself. (0/−1) lies 8.13 eV above the valence-band top and 0.52 eV below the conduction-band bottom.", "At a charge of 0, it has 8 F at 2.60 to 2.66 Å, where Ca had 8 F at 2.38 to 2.49 Å. At a charge of −1, with one unpaired electron and 71% of the atoms' spin on five Ba, it has 8 F at 2.62 to 2.73 Å, where Ca had 8 F at 2.38 to 2.49 Å. At a charge of +1 the defect has the trapped hole. It is shared by two F, which close from 2.77 to 1.98 Å and hold 52% and 44% of its orbital.", "Formation energy, not settled: 0.09 eV with the Fermi level in mid-gap (−1.60 eV at the valence-band top and −0.44 eV at the conduction-band bottom), under the conditions of growth that favour the defect most, with chemical potentials, counted from the elements at 0 K, of 0.00 eV for Ba and −0.18 eV for Ca, in equilibrium with solid BaF₂ from the Materials Project and solid CaF₂ from the Materials Project. Where the energy is below zero, the defect would form until it had moved the Fermi level. These energies put the crystal 43 meV per atom above its competing phases of other formulas, so it is taken as level with them, which narrows the chemical potentials' range or fixes them.", "At a charge of +1 the defect can capture an electron from the conduction-band bottom, which frees 6.97 eV. Its luminescence isn't settled, since its levels aren't, so these numbers are only for information. The atoms then move, by 5.3 amu^½ Å in mass-weighted distance, and give 2.60 eV to phonons, so the emission peaks at 4.37 eV. Of that relaxation, 0.54 eV is the correction for the cell's size, mostly for the ions' polarisation beyond it. The motion and its forces are only those within the cell. By the forces that set off that motion, the phonons' mean energy is 51 meV, and so the Huang–Rhys factor is 51. That makes the band 0.86 eV wide at half its height in the cold, and 0.99 eV at 300 K. The two states' parabolas cross 1.8 eV up, which is the classical barrier to capture without light. Any error in HSE06's gap passes into these energies.", "At a charge of +1 at least one starting structure didn't settle, or rearranged the whole cell, and is left out."], "on_the_method": {"known_error": "This sort of defect wasn't checked systematically, but donors' levels deeper than 0.1 eV were 0.4 eV from measured ones on average, and anion vacancies' 0.6 eV; formation energies were 0.5 eV off for Schottky and Frenkel pairs, nearly all in halides, and a like calculation of neutral oxygen vacancies was 0.8 eV off."}}, "run_times": {"this_property": ["Our DFT code, r²SCAN single point (9 atoms, 64 k-points): 6 s on 4 vCPUs (Intel Xeon).", "Our DFT code, HSE06 single point with band energies (9 atoms, 48 k-points, bands at 5 k-points): 29 s on 16 vCPUs (AMD EPYC).", "Our DFT code, r²SCAN single point with band energies (9 atoms, 135 k-points, bands at 4 k-points): 9 s on 4 vCPUs (Intel Xeon).", "Our DFT code, r²SCAN DFPT Γ-point phonons, permittivity and Born charges with their ground state (9 atoms, 64 k-points, further k-points of its own for the field's response): 17 s on 16 vCPUs (AMD EPYC).", "pydefect, finite-size charge corrections, 32 runs: 1 to 4 s each on 4 vCPUs, summing to 72 s.", "Its runs, timed or not, include those on the perfect crystal, and any on an element, but not those behind its hull of competing phases."]}}